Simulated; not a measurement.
{"material": "amorphous Zn₆₃Ga₂₂Si₁₅ oxide", "family": "amorphous oxide semiconductors", "design": {"base": "Zn", "second": "Ga", "second_percent": 22, "third": "Si", "third_percent": 15, "fourth": null, "fourth_percent": 0}, "nominal_atomic_percent": {"Ga": 9.73, "O": 55.75, "Si": 6.64, "Zn": 27.88}, "method": "One cell of this glass, which learned potentials quenched from the melt and DFT then relaxed. One cell's values scatter about the glass's. Springs kept the hot anions from pairing. So fast a quench leaves more disorder than a real glass has, and the composition may really crystallise or unmix. VASP then calculated the cells in r²SCAN+rVV10 at one k-point, without spin. A cell counts as relaxed if no force is over 0.15 eV/Å. A learned potential proposes how the ions follow a strain or a field, and directions in which it slides are pinned. That can leave one cell's modulus a fifth too high. The moduli are Voigt's averages, an upper bound. Neighbours are counted within 1.32 times the cation's usual distance to its three nearest anions, and their means are over the cations. The mean bond length averages each kind of bond's median. The formation energy is from the elements' crystals and molecules, whose runs had their own cutoff and k-meshes, with no correction. The electrons' responses are plain r²SCAN's. ε∞ is from our DFT code, by perturbation theory on a 3×3×3 mesh, with the cells as VASP had relaxed them. The ions' part of κ is VASP's, with Born charges from a finite field at one k-point. The spectrum is VASP's, of independent electrons on a 3×3×3 mesh, with the empty bands raised by HSE06's shift. Tauc's line is fitted where α is 30,000 to 200,000 per cm, and no gap is given where it ends well below the cells' lowest transitions. The index is at 633 nm, from our DFT code's ε∞, with that spectrum's dispersion.", "check_against_measurements": {"summary": "Against measurements on dense films and bulk glasses of oxides and oxynitrides, this method's mean error, and its root-mean-square error in a change, were: density 1% low and 5% (45 cases); Young's modulus 18% low and 21% (29 cases); index 1% high and 3% (34 cases); dielectric constant κ 3% low and 37% (76 cases); Tauc gap 13% low and 23% (31 cases, and 1 with no value). Over amorphous materials of all sorts, they were 1% high and 2% for 50 bond lengths, and 1% high and 13% for 53 coordination numbers. No formation energy or thermal conductivity was compared. Those cases had ε∞ from VASP's finite field at one k-point, so the index and κ with our DFT code's ε∞ haven't been compared with measurements.", "properties": {"density": {"bar": "met", "least_change_taken_as_resolved": "12%"}, "Young's modulus": {"bar": "missed, with an error in a change of 21% (23% among films), against a bar of 11% and 64% for predicting no change", "least_change_taken_as_resolved": "26%"}, "refractive index": {"bar": "missed, with an error in a change of 4.1% among films, against a bar of 3.5% and 19% for predicting no change", "least_change_taken_as_resolved": "7%"}, "dielectric constant κ": {"bar": "missed, with an error in a change of 37% (45% among films), against a bar of 15% and 90% for predicting no change", "least_change_taken_as_resolved": "57%"}, "mean bond length": {"bar": "missed, with an error in a change of 2.7% among films, against a bar of 2% and 22% for predicting no change", "least_change_taken_as_resolved": "4%"}, "mean coordination number": {"bar": "missed, with an error in a change of 13% (15% among films), against a bar of 10% and 69% for predicting no change", "least_change_taken_as_resolved": "17%"}}}, "atoms_in_the_cell": {"Ga": 10, "O": 57, "Si": 7, "Zn": 28}, "density_g_per_cm3": 4.855, "youngs_modulus_gpa": 91.932, "mean_coordination": 4.222, "mean_bond_length_angstrom": 1.909, "formation_energy_ev_per_atom": -1.975, "static_dielectric_constant": 11.022, "refractive_index": 1.886, "bulk_modulus_gpa": 90.507, "shear_modulus_gpa": 34.542, "electronic_dielectric_constant": 3.452, "hse06_gap_between_levels_at_gamma_ev": 3.438, "failures": [], "structure_from_the_learned_potential": {"cubic_cell_side_angstrom": 10.811, "positions_angstrom": {"Ga": [[0.203, 6.738, 2.094], [6.521, 2.85, 3.925], [4.813, 2.775, 6.649], [4.781, 9.005, 1.416], [9.2, 4.835, 3.732], [4.348, 3.647, 9.704], [5.217, 6.206, 10.729], [9.491, 9.878, 5.688], [10.13, 4.405, 0.393], [2.496, 3.464, 1.248]], "O": [[1.423, 10.095, 7.791], [9.442, 0.859, 5.967], [8.195, 8.851, 6.604], [6.373, 2.208, 5.612], [6.427, 0.6, 0.049], [7.465, 4.316, 3.351], [10.506, 3.457, 8.298], [9.733, 7.967, 1.498], [6.08, 4.59, 9.6], [1.661, 1.743, 1.608], [1.174, 4.106, 0.058], [3.697, 1.405, 6.222], [3.046, 9.796, 5.081], [8.747, 10.76, 1.128], [1.416, 1.604, 4.272], [6.573, 6.828, 4.7], [8.677, 9.557, 4.007], [10.057, 8.144, 8.682], [4.49, 9.209, 7.61], [10.272, 5.019, 2.177], [5.206, 7.191, 9.172], [4.258, 8.584, 3.153], [7.568, 2.785, 8.292], [5.787, 4.405, 6.997], [2.426, 4.249, 2.902], [0.78, 6.097, 6.787], [9.15, 2.905, 0.18], [3.927, 6.732, 6.822], [4.0, 7.425, 0.869], [9.519, 6.604, 4.153], [2.845, 4.396, 8.637], [4.753, 2.303, 8.507], [2.571, 7.622, 8.837], [9.964, 0.352, 8.91], [1.268, 7.011, 0.523], [0.711, 10.346, 2.771], [8.111, 5.324, 7.71], [4.681, 3.045, 3.492], [9.853, 3.928, 5.173], [6.558, 6.418, 1.164], [7.746, 8.967, 10.264], [3.924, 2.414, 0.451], [7.145, 0.074, 7.9], [0.95, 9.807, 10.391], [3.831, 4.941, 0.201], [0.204, 8.811, 5.657], [3.467, 4.111, 5.516], [4.259, 0.36, 3.11], [6.528, 9.49, 1.758], [4.43, 5.718, 3.616], [10.082, 1.802, 2.967], [3.757, 10.042, 0.336], [9.41, 5.938, 10.463], [1.648, 1.307, 9.452], [1.426, 7.292, 3.411], [6.939, 1.511, 2.712], [5.778, 9.956, 4.899]], "Si": [[6.924, 4.31, 8.202], [4.086, 7.705, 8.134], [0.765, 1.18, 2.833], [7.387, 10.158, 0.498], [3.703, 4.303, 3.899], [0.74, 10.805, 9.097], [4.352, 9.871, 4.129]], "Zn": [[8.159, 7.191, 0.565], [3.322, 1.566, 4.38], [2.585, 5.282, 6.899], [8.643, 1.844, 1.658], [7.803, 1.512, 6.709], [2.681, 0.767, 0.215], [10.453, 2.148, 4.998], [2.541, 8.565, 10.627], [5.217, 1.353, 1.575], [6.181, 1.209, 9.081], [3.126, 10.555, 6.973], [1.398, 3.15, 8.995], [9.134, 6.521, 8.659], [5.443, 6.028, 5.903], [0.896, 8.161, 7.566], [2.209, 5.763, 10.118], [10.629, 8.198, 10.536], [1.444, 9.25, 4.188], [10.132, 4.641, 6.915], [6.335, 6.013, 3.006], [9.745, 9.676, 2.381], [0.357, 6.845, 5.085], [8.628, 9.649, 8.547], [7.073, 10.519, 3.531], [3.221, 6.927, 2.657], [6.256, 9.585, 6.768], [9.324, 2.22, 9.18], [8.151, 7.738, 4.933]]}}, "structure_relaxed_by_dft": {"cubic_cell_side_angstrom": 10.754, "positions_angstrom": {"Ga": [[0.177, 6.692, 2.133], [6.456, 2.839, 3.887], [4.751, 2.774, 6.625], [4.796, 8.942, 1.413], [9.159, 4.776, 3.679], [4.322, 3.601, 9.67], [5.204, 6.137, 10.657], [9.466, 9.826, 5.691], [10.059, 4.396, 0.325], [2.491, 3.498, 1.224]], "O": [[1.421, 10.022, 7.764], [9.408, 0.864, 5.98], [8.172, 8.754, 6.582], [6.306, 2.217, 5.584], [6.4, 0.584, 0.047], [7.416, 4.288, 3.302], [10.434, 3.45, 8.264], [9.673, 7.929, 1.498], [6.056, 4.55, 9.581], [1.642, 1.783, 1.593], [1.158, 4.104, 0.014], [3.639, 1.4, 6.197], [3.047, 9.71, 5.08], [8.74, 10.715, 1.08], [1.411, 1.635, 4.255], [6.591, 6.787, 4.691], [8.671, 9.523, 3.995], [10.026, 8.14, 8.636], [4.475, 9.171, 7.617], [10.213, 4.955, 2.124], [5.205, 7.09, 9.07], [4.279, 8.496, 3.148], [7.516, 2.783, 8.224], [5.707, 4.417, 6.978], [2.381, 4.312, 2.877], [0.75, 6.072, 6.798], [9.035, 2.914, 0.152], [3.86, 6.741, 6.739], [4.0, 7.374, 0.842], [9.526, 6.563, 4.054], [2.855, 4.371, 8.583], [4.718, 2.267, 8.464], [2.563, 7.553, 8.825], [9.911, 0.353, 8.879], [1.277, 6.982, 0.565], [0.746, 10.313, 2.749], [8.046, 5.323, 7.645], [4.61, 3.035, 3.458], [9.792, 3.922, 5.162], [6.526, 6.376, 1.162], [7.69, 8.896, 10.19], [3.918, 2.39, 0.458], [7.114, 0.063, 7.84], [0.951, 9.764, 10.373], [3.783, 4.9, 0.232], [0.222, 8.745, 5.634], [3.399, 4.081, 5.495], [4.244, 0.328, 3.097], [6.549, 9.415, 1.765], [4.417, 5.706, 3.662], [10.004, 1.798, 2.963], [3.769, 9.999, 0.344], [9.359, 5.945, 10.343], [1.661, 1.301, 9.394], [1.44, 7.254, 3.418], [6.894, 1.49, 2.696], [5.771, 9.897, 4.896]], "Si": [[6.869, 4.3, 8.155], [4.062, 7.655, 8.087], [0.756, 1.205, 2.819], [7.373, 10.095, 0.488], [3.649, 4.3, 3.888], [0.741, 10.745, 9.064], [4.347, 9.786, 4.123]], "Zn": [[8.118, 7.148, 0.56], [3.312, 1.548, 4.348], [2.55, 5.255, 6.864], [8.578, 1.857, 1.639], [7.741, 1.514, 6.652], [2.655, 0.755, 0.239], [10.412, 2.15, 5.011], [2.531, 8.525, 10.615], [5.186, 1.315, 1.554], [6.114, 1.148, 9.019], [3.115, 10.5, 6.959], [1.395, 3.13, 8.919], [9.022, 6.58, 8.557], [5.387, 6.022, 5.844], [0.909, 8.095, 7.525], [2.186, 5.756, 10.044], [10.58, 8.123, 10.488], [1.455, 9.191, 4.161], [9.999, 4.642, 6.909], [6.308, 5.996, 2.997], [9.725, 9.647, 2.354], [0.381, 6.781, 5.075], [8.586, 9.607, 8.504], [7.059, 10.462, 3.529], [3.197, 6.869, 2.618], [6.243, 9.472, 6.75], [9.25, 2.195, 9.121], [8.17, 7.699, 4.862]]}}, "run_times": ["r²SCAN response to a field in our DFT code, 4 runs (99 to 104 atoms): 22 to 31 s each on one H100."]}